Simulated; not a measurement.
{"title": "Selective deposition: binding and first reactions of aniline on bare Cu(110)", "notation": "A star marks what is bound to the surface.", "series": [{"series": "Selective deposition: aniline on each surface", "what_changes": "the surface"}, {"series": "Selective deposition: each inhibitor on bare Cu(110)", "what_changes": "the inhibitor"}], "method": {"slab": "The slab was cut from the bulk crystal, with 6 atomic layers. The lowest 2 are held at the bulk's places. For this record DFT relaxed all but the 24 held atoms of the slab's 72 (Cu₇₂), in a periodic cell of 10.07 by 10.68 Å at 90° (1.08 nm²) that is 27.5 Å high.", "dft": "Plane-wave PAW DFT, with a cutoff of 510 eV (around which the plane waves fade out), a 4×4 mesh of k-points shifted from Γ by 0.5 and 0.5 of a step, Gaussian smearing of 0.2 eV and a dipole correction. Each gas is one molecule in a box, at the same cutoff. Structures were converged on r²SCAN+rVV10's own forces, to 0.03 eV/Å unless a doubt says otherwise, by our optimiser, in which a learned potential only chooses the next point. Each energy is then a single point with a search for lower electronic states, magnetic ones included. The values in optB88-vdW, rev-vdW-DF2 and RPBE are such single points on r²SCAN+rVV10's structures, and not those methods' own minima or saddles. RPBE has no dispersion term, so can put a state that dispersion binds, as it does a large adsorbed molecule, far too high.", "search_for_poses": "Poses of the whole molecule were proposed by the learned potential PET-MAD-S 1.6.0 and another learned potential, from 240 starts and by brief heating. DFT relaxed 6 of the lowest. The bound state is the lowest that stayed whole, of those and of the reactions' own starts, and a lower one may exist.", "search_for_reactions": "The sorts of reaction were chosen by rule, from the molecule's groups and the face's sites. Each was searched with the potential PET-MAD (PET-MAD-S 1.6, learned from r²SCAN without spin), with D3(BJ) added, from many docked starts at a few sites of each kind and from the lowest poses, by climbing from half-made bonds and by driving them. DFT followed the likeliest paths of the likeliest sorts, going by their tops and by how firmly their products are held. A product is its own path's, and a lower one may lie at another site. A saddle has a negative curvature in DFT, and was followed down on both sides. No barrier was searched for between the gas, the bound state and a path's own start. A lower path, or another reaction altogether, may exist.", "warnings": "The optimiser's points go through the program's interface for dynamics, which can warn of a trajectory's energy whenever the search jumps to an unrelated structure. A real change of electronic state at a given structure shows against its single point, and is then listed as a doubt.", "states": "All of these are r²SCAN+rVV10's, unless a key names another method. An atom's number is its place in the cell, and a bonded neighbour is any atom within about 1.3 times the sum of the covalent radii, which at a saddle can be a mere contact. Energies count from the surface before the step, with any arriving gas far away. An imaginary wavenumber is from DFT's curvature along a direction that the optimiser's model gave, so its size is a lower limit. Where a molecule has no bound empty level, its LUMO is a state of its box. A d band's centre is taken from 10 eV below the Fermi level to 5 eV above. The dipole is the whole cell's, and is positive where its positive end is on top. Lists of vibrations hold the other atoms still, and so can give a smaller imaginary one. Positions are those of the molecule and the atoms that hold it, with the vacuum along +z."}, "known_errors": ["This method's transition states missed our check against measurements: r²SCAN+rVV10 put 18 of 19, mostly of small molecules on silicon and metals, lower against the gas than experiments do, and was off by 0.38 eV on average (76% of their mean size, or 3.7 decades in a rate at 250 °C), and rev-vdW-DF2 by 0.30 eV (59%). A second check judged r²SCAN+rVV10's mean errors by pass marks that we fixed beforehand. Its measurements are mostly of small molecules, and its desorptions mostly of weakly bound ones, near 200 K. The 55 free-energy barriers to desorption from metals were 22% off, mostly too high, which passes, but is no better than guessing one value for all (rev-vdW-DF2 was 30% off, mostly too low, and misses). Without Au and Ag r²SCAN+rVV10's error is 32%, which would miss. The 31 on bare oxides and graphite were 18% off, which passes (rev-vdW-DF2 was 29% off, and misses). The 20 prefactors of desorption were 1.5 decades off, mostly too high, which only just passes, but is no better than guessing one value for all. The 16 free-energy barriers to a first reaction on metals were 26% off, mostly too low, which misses (rev-vdW-DF2 was 26% off, mostly too low, and misses). The 14 free-energy barriers to a layer's decomposition on metals were 51% off, mostly too high, which misses, and is no better than guessing one value for all (rev-vdW-DF2 was 50% off, and misses). The worst was four times too high, in a perfect layer that left its fragments no free site, and 3 more layers gave no value. The 10 chances that a precursor reacts at a collision were 4.2 decades off, too high in 8, which misses, and is no better than guessing one value for all (rev-vdW-DF2 was 4.0 decades off, too high in 8, and misses). About half of those references are our estimates from the dose that saturates a face, whereas the calculation is for its best site. The 12 chances that H₂ or CH₄ reacts at a collision with a metal were 1.6 decades off, too high in 12, which passes (rev-vdW-DF2 was 1.0 decades off, too high in 10, and passes). The 43 full layers' densities were 27% off, which misses. On metals the outcome was right for 42 of 43 molecules that react on heating, and 18 of 27 that leave whole, which misses. Another 5 of its slowest cases hadn't ended. No rate was checked for a precursor of Mo, Ru or Hf, on a native oxide, or for any precursor on a layer.", "In r²SCAN+rVV10, 39 bound states moved by 0.02 eV on average (1% of the binding), and by 0.2 eV at most. The tops of 34 fastest reactions moved by 0.11 eV (11% of the barrier): four were lower by 0.1 to 0.5 eV, and three were higher, the worst by 0.8 and 1.2 eV. Once a slower reaction's top fell by 0.5 eV, which made it the fastest. Both searches share their potentials and their rules for sites, so they can miss the same path.", "Outside the rates, energies are electronic ones, extrapolated to no smearing, with no zero-point, thermal or entropy terms and no spin–orbit coupling. They hold for this slab and coverage, and the slab's size wasn't varied for this case.", "The face is one ideal slab, without steps, defects or impurities other than any that its description names, and it carries one such molecule in each cell.", "These are calculated steps on ideal slabs, and no forecast of whether or where a film grows, even where the methods agree. A rule that we built on such steps called 22 of 50 published cases of selective deposition rightly (44%), where always saying “no selectivity” gets 25."], "binding": {"value": {"quantity": "adsorption energy, which is negative where it binds. With its sign turned it's the barrier to desorption, if none lies in the way of adsorption", "eV": {"r²SCAN+rVV10": -1.7, "optB88-vdW": -1.23, "rev-vdW-DF2": -1.22, "RPBE": 0.38}, "agreement": "The slab's 3 methods with dispersion agree on the sign, and span 0.48 eV, or 28% of r²SCAN+rVV10's value. RPBE, without dispersion, has the opposite sign to r²SCAN+rVV10."}, "relaxed_poses_above_the_lowest_in_r²SCAN+rVV10_eV": "0.00, 0.00, 0.00, 0.05, 0.05, 0.15. These are the relaxations' own energies, before any search for a lower magnetic state.", "held_by": "1 bond between its N and the face's Cu and 4 bonds between its C and the face's Cu", "shortest_distances_Å": {"its N to the face's Cu": 2.13, "its C to the face's Cu": 2.24}, "states": {"the surface alone": {"bonded_neighbours_Å": {"Cu61": "Cu41 2.45, Cu49 2.46, Cu50 2.46, Cu52 2.46, Cu53 2.46, Cu70 2.52, Cu64 2.52", "Cu63": "Cu40 2.45, Cu52 2.46, Cu51 2.46, Cu49 2.46, Cu54 2.46, Cu72 2.52, Cu66 2.52"}, "bader_charges_e": {"Cu61": -0.01, "Cu63": 0.0}, "work_function_eV": 4.54, "d_band_centres_from_the_fermi_level_eV": {"Cu61": -2.46, "Cu63": -2.46}, "dipole_e_Å": -0.02}, "the free molecule": {"bonded_neighbours_Å": {"N73": "H80 1.01, H81 1.01, C74 1.39", "C76": "H83 1.08, C75 1.39, C77 1.39"}, "bader_charges_e": {"N73": -1.15, "C76": -0.01}, "homo_lumo_gap_eV": {"r²SCAN+rVV10": 4.29}}, "the bound molecule": {"bonded_neighbours_Å": {"Cu61": "N73 2.13, Cu53 2.47, Cu41 2.48, Cu50 2.48, Cu52 2.50, Cu64 2.53, Cu49 2.54, Cu70 2.57", "Cu63": "C76 2.24, C75 2.32, Cu40 2.48, Cu52 2.49, Cu54 2.50, Cu49 2.51, Cu51 2.52, Cu66 2.52, Cu72 2.57", "N73": "H80 1.01, H81 1.01, C74 1.41, Cu61 2.13", "C76": "H83 1.08, C75 1.40, C77 1.42, Cu63 2.24"}, "bader_charges_e": {"Cu61": 0.15, "Cu63": 0.14, "N73": -1.15, "C76": -0.08, "sum over the atoms from the gas": -0.05}, "work_function_eV": 3.35, "dipole_e_Å": 0.66}}, "vibrations": {"method": "r²SCAN+rVV10, harmonic, with imaginary wavenumbers written as negative", "moving_atoms": "C6H7N", "zero_point_energy_less_the_reactants_eV": 0.01, "wavenumbers_per_cm": [3567, 3472, 3169, 3161, 3155, 3144, 3119, 1632, 1575, 1558, 1483, 1462, 1375, 1348, 1253, 1172, 1164, 1121, 1047, 1015, 987, 938, 892, 867, 831, 794, 789, 737, 673, 613, 542, 526, 508, 401, 365, 308, 206, 183, 128, 72, 69, 50]}, "positions_Å": "Cu61 7.58 10.70 12.27; Cu63 7.57 7.15 12.29; Cu72 4.99 7.12 12.30; N73 7.54 10.39 14.38; C74 6.88 9.15 14.54; C75 7.63 7.96 14.46; C76 6.97 6.72 14.41; C77 5.55 6.68 14.43; C78 4.83 7.87 14.55; C79 5.49 9.10 14.61; H80 7.03 11.18 14.77; H81 8.50 10.39 14.71; H82 8.71 8.00 14.54; H83 7.53 5.80 14.47; H84 5.05 5.72 14.48; H85 3.75 7.84 14.67; H86 4.92 10.02 14.70"}, "reactions": [{"sort": "scission of its N–H bond", "equation": "aniline → NHPh* + H*, by N–H scission", "reacting_bonds": {"where_the_path's_search_began": "with the molecule's H brought to a Cu atom bonded to eleven Cu, and its N to a Cu atom bonded to seven Cu", "bonds_to_break": ["N73–H81"], "pairs_that_the_search_drew_together": ["H81–Cu57", "N73–Cu68"]}, "outcome": "One saddle was found on the path. The product has a lower form, which a learned potential found and DFT relaxed, and the way to it wasn't calculated. The reaction energy is that form's.", "values": [{"quantity": "barrier, from the bound molecule to the highest saddle", "eV": {"r²SCAN+rVV10": 1.22, "optB88-vdW": 1.33, "rev-vdW-DF2": 1.25, "RPBE": 1.39}, "agreement": "The slab's 3 methods with dispersion span 0.11 eV, or 9% of r²SCAN+rVV10's value."}, {"quantity": "energy of the highest saddle, from the reactants apart", "eV": {"r²SCAN+rVV10": -0.48, "optB88-vdW": 0.1, "rev-vdW-DF2": 0.03, "RPBE": 1.77}, "agreement": "The slab's 3 methods with dispersion disagree on the sign, and span 0.58 eV, or 121% of r²SCAN+rVV10's value. RPBE, without dispersion, has the opposite sign to r²SCAN+rVV10."}, {"quantity": "reaction energy with all the products on the surface, from the reactants apart", "eV": {"r²SCAN+rVV10": -1.65, "optB88-vdW": -0.92, "rev-vdW-DF2": -0.96, "RPBE": 0.8}, "agreement": "The slab's 3 methods with dispersion agree on the sign, and span 0.73 eV, or 44% of r²SCAN+rVV10's value. RPBE, without dispersion, has the opposite sign to r²SCAN+rVV10."}], "states": [{"state": "the path's start", "is": "a minimum", "energy_eV": -1.64, "lengths_Å": {"N73–H81": 1.01, "H81–Cu57": 3.98, "N73–Cu68": 2.12}, "bonded_neighbours_Å": {"Cu57": "11 Cu at 2.49 to 2.53", "Cu68": "N73 2.12, Cu48 2.47, Cu59 2.48, Cu60 2.48, Cu56 2.49, Cu71 2.51, Cu57 2.52, Cu65 2.60", "N73": "H80 1.01, H81 1.01, C74 1.41, Cu68 2.12", "H81": "N73 1.01"}, "bader_charges_e": {"Cu57": -0.02, "Cu68": 0.14, "N73": -1.15, "H81": 0.41, "sum over the atoms from the gas": -0.06}, "work_function_eV": 3.32, "dipole_e_Å": 0.67, "other_bonds_since_the_reactants": "Cu65–C75 and Cu66–C78 formed"}, {"state": "the saddle", "is": "a saddle", "energy_eV": -0.48, "lengths_Å": {"N73–H81": 1.49, "H81–Cu57": 2.08, "N73–Cu68": 2.04}, "imaginary_wavenumber_per_cm": 1228, "bonded_neighbours_Å": {"Cu57": "11 Cu at 2.49 to 2.63", "Cu68": "N73 2.04, Cu59 2.47, Cu56 2.49, Cu71 2.53, Cu60 2.55, Cu48 2.56, Cu65 2.62, Cu57 2.63", "N73": "H80 1.02, C74 1.38, Cu68 2.04", "H81": "Cu69 1.81"}, "bader_charges_e": {"Cu57": 0.04, "Cu68": 0.24, "N73": -1.15, "H81": 0.03, "sum over the atoms from the gas": -0.48}, "work_function_eV": 3.79, "dipole_e_Å": 0.39, "other_bonds_since_the_reactants": "Cu65–C75, Cu66–C79 and Cu69–H81 formed"}, {"state": "the path's end", "is": "a minimum", "energy_eV": -1.14, "lengths_Å": {"N73–H81": 2.43, "H81–Cu57": 1.8, "N73–Cu68": 2.02}, "bonded_neighbours_Å": {"Cu57": "H81 1.80, 11 Cu at 2.50 to 2.63", "Cu68": "N73 2.02, Cu56 2.50, Cu59 2.51, Cu65 2.57, Cu71 2.58, Cu48 2.61, Cu60 2.62, Cu57 2.63", "N73": "H80 1.02, C74 1.34, Cu68 2.02", "H81": "Cu69 1.67, Cu60 1.70, Cu57 1.80"}, "bader_charges_e": {"Cu57": 0.08, "Cu68": 0.28, "N73": -1.17, "H81": -0.27, "sum over the atoms from the gas": -0.84}, "work_function_eV": 3.99, "dipole_e_Å": 0.27, "other_bonds_since_the_reactants": "Cu60–H81, Cu63–C77, Cu65–C75, Cu66–C78, Cu66–C79 and Cu69–H81 formed"}, {"state": "the settled product", "bonded_neighbours_Å": {"Cu57": "11 Cu at 2.49 to 2.58", "Cu68": "N73 1.96, Cu59 2.51, Cu56 2.52, Cu48 2.55, Cu60 2.55, Cu71 2.55, Cu65 2.58, Cu57 2.58", "N73": "H80 1.02, C74 1.34, Cu68 1.96", "H81": "Cu72 1.64, Cu69 1.65"}, "bader_charges_e": {"Cu57": 0.01, "Cu68": 0.25, "N73": -1.19, "H81": -0.34}, "work_function_eV": 4.05, "dipole_e_Å": 0.21}], "vibrations_at_its_top": {"method": "r²SCAN+rVV10, harmonic, with imaginary wavenumbers written as negative", "moving_atoms": "C6H7N", "zero_point_energy_less_the_reactants_eV": -0.26, "wavenumbers_per_cm": [3484, 3165, 3152, 3128, 3110, 3094, 1533, 1513, 1471, 1430, 1352, 1319, 1274, 1188, 1162, 1148, 1045, 1010, 986, 968, 928, 871, 838, 809, 784, 760, 706, 655, 605, 543, 516, 480, 436, 412, 303, 243, 202, 149, 111, 68, 49, -1230]}, "positions_Å": {"the saddle": "Cu57 1.27 5.35 11.01; Cu65 -0.07 3.56 12.18; Cu66 0.01 7.08 12.31; Cu68 2.54 3.49 12.38; Cu69 2.55 7.15 12.16; N73 2.16 4.68 14.00; C74 0.85 5.03 14.27; C75 -0.14 4.02 14.26; C76 -1.51 4.35 14.39; C77 -1.91 5.69 14.48; C78 -0.94 6.71 14.48; C79 0.44 6.39 14.37; H80 2.84 5.26 14.47; H81 2.42 5.44 12.74; H82 0.18 2.99 14.40; H83 -2.23 3.56 14.56; H84 -2.95 5.94 14.64; H85 -1.23 7.73 14.70; H86 1.18 7.15 14.59", "the settled product": "Cu57 1.27 5.35 11.00; Cu65 -0.07 3.57 12.16; Cu66 0.04 7.10 12.28; Cu68 2.50 3.55 12.38; Cu69 2.59 7.17 12.24; Cu72 5.01 7.11 12.26; N73 2.04 4.50 14.03; C74 0.80 4.98 14.16; C75 -0.33 4.08 14.20; C76 -1.65 4.57 14.32; C77 -1.92 5.95 14.35; C78 -0.84 6.85 14.37; C79 0.50 6.39 14.26; H80 2.72 5.25 14.13; H81 3.80 7.06 13.36; H82 -0.12 3.04 14.44; H83 -2.45 3.86 14.53; H84 -2.93 6.29 14.57; H85 -1.02 7.89 14.61; H86 1.31 7.06 14.53"}}, {"sort": "scission of one of its C–H bonds", "equation": "aniline → C₆H₆N* + H*, by C–H scission", "reacting_bonds": {"where_the_path's_search_began": "at a C bonded to two C and one H, over one Cu atom", "bonds_to_break": ["C75–H82"], "pairs_that_the_search_drew_together": ["H82–Cu67", "C75–Cu67"]}, "outcome": "One saddle was found on the path.", "values": [{"quantity": "barrier, from the bound molecule to the highest saddle", "eV": {"r²SCAN+rVV10": 1.32, "optB88-vdW": 1.35, "rev-vdW-DF2": 1.3, "RPBE": 1.13}, "agreement": "The slab's 3 methods with dispersion span 0.05 eV, or 4% of r²SCAN+rVV10's value."}, {"quantity": "energy of the highest saddle, from the reactants apart", "eV": {"r²SCAN+rVV10": -0.38, "optB88-vdW": 0.12, "rev-vdW-DF2": 0.07, "RPBE": 1.51}, "agreement": "The slab's 3 methods with dispersion disagree on the sign, and span 0.50 eV, or 132% of r²SCAN+rVV10's value. RPBE, without dispersion, has the opposite sign to r²SCAN+rVV10."}, {"quantity": "reaction energy with all the products on the surface, from the reactants apart", "eV": {"r²SCAN+rVV10": -1.15, "optB88-vdW": -0.59, "rev-vdW-DF2": -0.59, "RPBE": 0.89}, "agreement": "The slab's 3 methods with dispersion agree on the sign, and span 0.56 eV, or 49% of r²SCAN+rVV10's value. RPBE, without dispersion, has the opposite sign to r²SCAN+rVV10."}], "states": [{"state": "the saddle", "is": "a saddle", "energy_eV": -0.38, "lengths_Å": {"C75–H82": 1.74, "H82–Cu67": 1.52, "C75–Cu67": 1.98}, "imaginary_wavenumber_per_cm": 1064, "bonded_neighbours_Å": {"Cu67": "H82 1.52, C75 1.98, Cu70 2.47, Cu58 2.49, Cu47 2.49, Cu64 2.51, Cu59 2.52, Cu55 2.54, Cu56 2.55", "C75": "C74 1.42, C76 1.42, Cu67 1.98, Cu64 2.23", "H82": "Cu67 1.52"}, "bader_charges_e": {"Cu67": 0.17, "C75": -0.24, "H82": -0.09, "sum over the atoms from the gas": -0.33}, "work_function_eV": 3.61, "dipole_e_Å": 0.49, "other_bonds_since_the_reactants": "Cu64–C75, Cu64–C76 and Cu68–N73 formed"}, {"state": "the path's end", "is": "a minimum", "energy_eV": -1.15, "lengths_Å": {"C75–H82": 2.86, "H82–Cu67": 1.65, "C75–Cu67": 2.01}, "bonded_neighbours_Å": {"Cu67": "H82 1.65, C75 2.01, Cu70 2.52, Cu64 2.53, Cu58 2.57, Cu55 2.59, Cu59 2.69, Cu56 2.71, Cu47 2.73", "C75": "C74 1.42, C76 1.42, Cu67 2.01, Cu64 2.11", "H82": "Cu70 1.60, Cu67 1.65"}, "bader_charges_e": {"Cu67": 0.31, "C75": -0.28, "H82": -0.31, "sum over the atoms from the gas": -0.71}, "work_function_eV": 3.82, "dipole_e_Å": 0.36, "other_bonds_since_the_reactants": "Cu64–C75, Cu64–C76, Cu68–N73 and Cu70–H82 formed"}]}], "rates": {"about": "Rates are by transition-state theory, from each named method's energies on r²SCAN+rVV10's structures, with a value for each temperature. The spread is the range of the methods' logarithms. rev-vdW-DF2 and optB88-vdW are close kin, so their agreement shows little. Gases are ideal, with their translation, rigid rotation, symmetry number and spin. Calculated vibrations are r²SCAN+rVV10's harmonic ones, of the whole molecule and of the surface's light atoms that it engages. A small imaginary one counts as real, and any under 50 cm⁻¹ is raised to that. Estimated vibrations come from a rule of ours, which turns a gas's rigid motions into soft vibrations and is fitted to calculated ones, so their prefactors are only typical ones. On 919 calculated states, most of them outside that fit, it misses the free energy's thermal part by 12% on average (about 13-fold in a rate at 280 °C), and by far more with bulky ligands, so it's shifted to match a like calculated state where there is one. Every site is taken to cover 0.2 nm², to match the calculated one, to ignore its neighbours and to trap each molecule that strikes it while it's empty. Desorption follows from that by detailed balance. “At once” marks a constant over kT/h, about 10¹³ s⁻¹, where this theory fails and no spread is given. A reaction's rate is how fast an unreacted site is converted for good, if that were its only reaction. A product can fall back until its by-product leaves, or until a further step uses it up, which is assumed to take a second. Only the time that a site spends unreacted is counted, so a rate can exceed that step's. An H atom that splits off an arriving molecule on a metal is assumed not to return. The rate includes the wait for a molecule, so it can't exceed the collisions, and methods that all reach that limit may still differ on the barrier. Tunnelling, other conformers and a weakly bound molecule's free gliding are left out, so the spread isn't the whole error. These are single steps on an ideal face, and not rates of growth.", "celsius": [150, 250, 350, 450], "gas_pressure_Pa": 10, "log10_collisions_with_a_site_per_second": [4.4, 4.4, 4.3, 4.3], "the_whole_molecule": {"vibrations": "calculated", "entropy_of_adsorption_J_per_mol_K_at_250_C_and_1_bar": -189, "desorption": {"log10_prefactor_per_second_at_250_C": 18.0, "arrhenius_activation_energy_eV_at_250_C": {"r²SCAN+rVV10": 1.62, "rev-vdW-DF2": 1.14, "optB88-vdW": 1.15}, "log10_rate_constant_per_second": {"r²SCAN+rVV10": [-1.3, 2.4, 4.9, 6.7], "rev-vdW-DF2": [4.4, 7.0, 8.8, 10.0], "optB88-vdW": [4.2, 6.9, 8.7, 9.9], "spread": [5.7, 4.6, 3.9, 3.3]}}, "log10_share_of_sites_taken_if_it_did_not_react": {"r²SCAN+rVV10": [0.0, 0.0, -0.7, -2.4], "rev-vdW-DF2": [-0.3, -2.6, -4.4, -5.7], "optB88-vdW": [-0.2, -2.5, -4.3, -5.6], "spread": [0.3, 2.6, 3.7, 3.3]}}, "reactions": [{"equation": "aniline → NHPh* + H*, by N–H scission", "note": "By r²SCAN+rVV10 at 250 °C its H could return within a second, so its rate holds only if that H is carried off.", "vibrations": "calculated", "over_its_transition_state_from_the_bound_molecule": {"log10_prefactor_per_second_at_250_C": 13.2, "arrhenius_activation_energy_eV_at_250_C": {"r²SCAN+rVV10": 0.99, "rev-vdW-DF2": 1.02, "optB88-vdW": 1.1}, "log10_rate_constant_per_second": {"r²SCAN+rVV10": [1.5, 3.7, 5.3, 6.4], "rev-vdW-DF2": [1.1, 3.4, 5.0, 6.1], "optB88-vdW": [0.1, 2.6, 4.3, 5.6], "spread": [1.4, 1.1, 1.0, 0.8]}}, "log10_reverse_rate_constant_per_second": {"r²SCAN+rVV10": [0.1, 2.7, 4.4, 5.7], "rev-vdW-DF2": [2.3, 4.5, 5.9, 7.0], "optB88-vdW": [1.9, 4.1, 5.6, 6.7], "spread": [2.2, 1.8, 1.5, 1.3]}, "log10_chance_that_a_colliding_molecule_reacts_before_it_leaves": {"r²SCAN+rVV10": [0.0, 0.0, -0.2, -0.5], "rev-vdW-DF2": [-3.3, -3.6, -3.8, -3.9], "optB88-vdW": [-4.1, -4.3, -4.3, -4.3], "spread": [4.1, 4.3, 4.1, 3.8]}, "log10_rate_per_site_per_second_if_it_were_the_only_reaction": {"r²SCAN+rVV10": [1.5, 3.6, 4.1, 3.8], "rev-vdW-DF2": [0.8, 0.7, 0.6, 0.4], "optB88-vdW": [-0.1, 0.1, 0.0, 0.0], "spread": [1.6, 3.5, 4.1, 3.8]}}, {"equation": "aniline → C₆H₆N* + H*, by C–H scission", "note": "By r²SCAN+rVV10 at 150 °C its H could return within a second, so its rate holds only if that H is carried off.", "vibrations": "calculated and estimated", "over_its_transition_state_from_the_bound_molecule": {"log10_prefactor_per_second_at_250_C": 13.1, "log10_rate_constant_per_second": {"r²SCAN+rVV10": [-1.1, 1.6, 3.4, 4.8], "rev-vdW-DF2": [-0.9, 1.8, 3.6, 4.9], "optB88-vdW": [-1.5, 1.2, 3.1, 4.5], "spread": [0.6, 0.6, 0.5, 0.4]}}, "log10_rate_per_site_per_second_if_it_were_the_only_reaction": {"r²SCAN+rVV10": [-1.1, 1.6, 2.7, 2.4], "rev-vdW-DF2": [-1.1, -0.8, -0.8, -0.8], "optB88-vdW": [-1.8, -1.3, -1.2, -1.1], "spread": [0.7, 2.9, 3.9, 3.5]}}]}, "run_times": ["placing of the adsorbate's starts, by geometry alone: 3 s on 4 vCPUs (AMD EPYC).", "relaxations with a learned potential, and not DFT, 2 runs (86 atoms): 2 to 46 s each on one shared H100.", "anneals by molecular dynamics, and relaxations with a learned potential, and not DFT, 3 runs (86 atoms): 30 to 64 s each on one shared H100.", "search for poses with the learned potential PET-MAD-S 1.6.0 and D3 (86 atoms): 1,100 s on 16 vCPUs (AMD EPYC).", "r²SCAN+rVV10 relaxation, with the learned potential PET-MAD choosing the steps, 9 runs (72 to 86 atoms): 60 to 1,175 s each on 32 vCPUs (AMD EPYC, Intel Xeon).", "r²SCAN+rVV10 single point, with a search for lower electronic states, 10 runs (72 to 86 atoms): 340 to 1,480 s each on 32 vCPUs (AMD EPYC, Intel Xeon).", "r²SCAN+rVV10 relaxation of a molecule in the DFT code, with the learned potential PET-MAD choosing the steps (14 atoms): 25 s on 8 vCPUs (AMD EPYC).", "r²SCAN+rVV10 single point of a molecule in the DFT code, with a search for lower electronic states (14 atoms): 47 s on 8 vCPUs (AMD EPYC).", "search for the step's paths with the learned potential PET-MAD and D3(BJ), 2 runs (86 atoms): 1,738 to 2,078 s each on 16 vCPUs (AMD EPYC, Intel Xeon).", "r²SCAN+rVV10 search for saddles and their ends in the DFT code, with the learned potential PET-MAD choosing the steps, 2 runs (86 atoms): 2,954 to 5,480 s each on 32 vCPUs (AMD EPYC, Intel Xeon).", "rev-vdW-DF2 single point, with a search for lower electronic states, 3 runs (72 to 86 atoms): 205 to 312 s each on 32 vCPUs (AMD EPYC).", "optB88-vdW single point, with a search for lower electronic states, 3 runs (72 to 86 atoms): 208 to 340 s each on 32 vCPUs (AMD EPYC, Intel Xeon).", "RPBE single point, with a search for lower electronic states, 3 runs (72 to 86 atoms): 179 to 508 s each on 32 vCPUs (AMD EPYC, Intel Xeon).", "rev-vdW-DF2 single point of a molecule in the DFT code, with a search for lower electronic states (14 atoms): 17 s on 8 vCPUs (AMD EPYC).", "optB88-vdW single point of a molecule in the DFT code, with a search for lower electronic states (14 atoms): 16 s on 8 vCPUs (AMD EPYC).", "RPBE single point of a molecule in the DFT code, with a search for lower electronic states (14 atoms): 9 s on 8 vCPUs (AMD EPYC).", "rev-vdW-DF2 single points on 3 structures in the DFT code, with a search for lower electronic states, 2 runs (86 atoms): 860 to 2,452 s each on 32 vCPUs (AMD EPYC, Intel Xeon).", "optB88-vdW single points on 3 structures in the DFT code, with a search for lower electronic states, 2 runs (86 atoms): 1,087 to 2,336 s each on 32 vCPUs (Intel Xeon).", "RPBE single points on 3 structures in the DFT code, with a search for lower electronic states, 2 runs (86 atoms): 1,322 to 1,600 s each on 32 vCPUs (Intel Xeon).", "r²SCAN+rVV10 force constants by finite differences in the DFT code, 4 runs (86 atoms): 3,010 to 10,100 s each on 32 vCPUs (AMD EPYC, Intel Xeon).", "r²SCAN+rVV10 force constants by finite differences in the DFT code (14 atoms): 442 s on 8 vCPUs (AMD EPYC)."]}